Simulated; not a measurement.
{"formula": "Mn4Al11", "space_group": "P-1", "property": "surface energy and work function", "of": {"face": "(1 0 0)", "termination": "half a plane of Al, with Al at 0.32 Å and 2 Al at 0.77 Å beneath it as cut"}, "method": {"name": "r²SCAN on a slab", "program": "dft", "known_error": "In our r²SCAN tests on four faces of Fe and Ni, work functions were 0.25 to 1.0 eV too low, and Fe's mean surface energy matched measurement; other magnets' are untested."}, "notes": ["The slab was started in the crystal's magnetic order, and no other was tried at the face.", "The surface stress is rough: in our test on one face of a metal, it went from 0.8 to 1.9 N/m with the mesh and the thickness.", "The moments are sizes, for each element's outermost atoms, however deep those lie. Each is within a sphere whose radius is about 0.4 of its atom's shortest bond, so a change in that bond at the face changes the value by that alone.", "The cut leaves half of one plane on each side, and a face that ends in a whole plane can have very different values.", "The cut breaks 37.0 Al–Al (2.62 to 3.16 Å) and 16.2 Mn–Al (2.42 to 2.71 Å) bonds per nm², for the two new faces together.", "The slab is bare and stoichiometric. A learned potential (PET-OMat) chose its cut and starting positions, from which r²SCAN relaxed it. A reconstruction may have been missed, and no other thickness was tried.", "The remaining notes are on the crystal's structure and ground state.", "r²SCAN can give a metal moments that are too large, or that the real one lacks, and can choose the wrong order."], "values": {"surface_energy_J_per_m2": 1.52, "work_function_eV": 4.24, "tensile_surface_stress_averaged_over_directions_N_per_m": 0.4, "outer_atoms_move_out_from_slab_middle_A": {"Al": -0.15}, "moment_within_spheres_of_topmost_atoms_μB": {"Mn": {"least": 2.71, "greatest": 3.21}}, "their_moment_within_spheres_in_the_crystal_μB": {"Mn": {"least": 1.67, "greatest": 2.62}}}, "structure": {"cell": {"a": 5.006, "b": 5.099, "c": 8.804, "alpha": 74.71, "beta": 87.98, "gamma": 79.9}, "sites": [["Mn", "2i", 0.3235, 0.8636, 0.5968], ["Mn", "2i", 0.3372, 0.6108, 0.1287], ["Al", "1a", 0, 0, 0], ["Al", "2i", 0.0659, 0.8442, 0.3179], ["Al", "2i", 0.154, 0.541, 0.8735], ["Al", "2i", 0.1602, 0.3003, 0.3778], ["Al", "2i", 0.4142, 0.3419, 0.6314], ["Al", "2i", 0.4764, 0.1054, 0.1274]], "relaxed_in": "r²SCAN", "starting_structure": "a measured one from the Crystallography Open Database", "slab": {"atoms": 90, "thickness_A": 14.8, "surface_cell": {"a": 8.8, "b": 10.2, "gamma": 105.3}}}, "ground_state": {"method": "r²SCAN", "program": "dft", "energy_above_hull_meV_per_atom": 9, "magnetic_order": "ferrimagnetic"}, "notes_on_the_results": {"notes": ["Another cut of this face gives 1.54 J/m², as the mean of its two sides."]}, "run_times": {"this_property": ["The learned potential PET-OMat, first guess at the structure, which DFT may not use (15 atoms): 10 s on 4 vCPUs (Intel Xeon).", "The learned potential PET-OMat, screening and relaxations of candidate slabs, 4 runs (at most 96 atoms): from 58 s (1 face) to 8.1 min (15 faces) on 16 vCPUs, summing to 13 min.", "r²SCAN relaxation in a fixed cell, 6 runs (spin-polarised, cell with vacuum): from 16 min (45 atoms, 40 k-points, 6 steps) to 48 min (90 atoms, 20 k-points, 10 steps) on 16 vCPUs, summing to 3.2 h.", "r²SCAN single point, 9 runs (spin-polarised): from 1.9 min (15 atoms, 1,078 k-points) to 22 min (45 atoms, 77 k-points, cell with vacuum) on 16 vCPUs, summing to 69 min.", "r²SCAN single point, 2 runs (90 atoms, 42 k-points, spin-polarised, cell with vacuum): 6.8 to 8.0 min each on 32 vCPUs (AMD EPYC).", "Together these used 81 vCPU-hours.", "These runs were for 6 cuts of its faces together."]}}